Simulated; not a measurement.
{"formula": "ZnVO3", "space_group": "Cmcm", "property": "electronic permittivity and Born charges", "method": {"name": "HSE06 perturbation theory, with the ions held, on the structure from r²SCAN+U (U = 1 eV on V), in its magnetic order", "program": "dft", "known_error": "In our tests of HSE06 on 15 magnetic insulators, beside four in which it gave no value or didn't finish, the electronic permittivity was typically 6% from the measured one, and no crystal's mean error was much over 10%, except in two compounds of Eu, whose values were 20 and 51% too high."}, "notes": ["The indices and the reflectance, at normal incidence, hold well below the gap and above the vibrations, and the polarisability is by Clausius and Mossotti's relation. A single permittivity is a mean over directions, and the single index and the reflectance follow from the mean electronic permittivity. The principal indices are listed lowest first, and the birefringence is their spread.", "Tensors have x along a and y in the plane of a and b, and a Born tensor is that of the atom at its site's listed position, with a row for each direction of the field. An element's sites are numbered in the structure's order.", "The structure's stability wasn't tested in HSE06.", "The remaining notes are on the crystal's structure and ground state.", "r²SCAN+U can choose the wrong magnetic order, or give one to a crystal that really has none.", "A U can give moments to a compound with one d electron that really has none, as it does the metal SrVO₃, and VO₂, whose ions really pair."], "caution": "The crystal's structure or ground state is in some doubt; see the notes after the results.", "structure": {"cell": {"a": 5.267, "b": 10.139, "c": 5.217}, "sites": [["Zn", "4c", 0, 0.0775, 0.25], ["V", "4c", 0, 0.4281, 0.25], ["O", "4c", 0, 0.2653, 0.25], ["O", "8e", 0.2639, 0, 0]], "relaxed_in": "r²SCAN+U (U = 1 eV on V)", "starting_structure": "a guess, made by putting other elements into another crystal's structure, and relaxing or resizing it with learned potentials"}, "values": {"electronic_permittivity": 3.46, "refractive_index": 1.86, "principal_refractive_indices": [1.801, 1.886, 1.89], "birefringence": 0.09, "reflectance_below_the_gap": 0.09, "electronic_polarisability_Å3_per_formula_unit": 7.49, "electronic_permittivity_tensor": [[3.24, 0, 0], [0, 3.57, 0], [0, 0, 3.56]], "born_charges_e": [{"site": "Zn", "mean": 2.47, "tensor": [[2.79, 0, 0], [0, 2.44, 0], [0, 0, 2.18]]}, {"site": "V", "mean": 3.4, "tensor": [[2.6, 0, 0], [0, 3.69, 0], [0, 0, 3.91]]}, {"site": "O1", "mean": -1.76, "tensor": [[-0.73, 0, 0], [0, -3.83, 0], [0, 0, -0.74]]}, {"site": "O2", "mean": -2.06, "tensor": [[-2.33, 0, 0], [0, -1.16, 0.38], [0, 0.54, -2.68]]}]}, "ground_state": {"method": "r²SCAN+U", "program": "dft", "energy_above_hull_meV_per_atom": 5, "magnetic_order": "ferromagnetic", "kind_of_order_is_decided_in_this_method": false}, "notes_on_the_results": {"notes": ["The remaining notes are on the crystal's structure and ground state.", "The magnetic order is undecided, since the lowest states are too close to rank with confidence.", "The gap depends on the order: in r²SCAN+U and on the same k-points, another state, with opposed spins and no net moment, has a gap that is 0.19 eV wider."]}, "run_times": {"this_property": ["HSE06 single point (10 atoms, 36 k-points, spin-polarised): 54 s on 16 vCPUs (AMD EPYC).", "HSE06 DFPT permittivity and Born charges with their ground state (10 atoms, 36 k-points, spin-polarised): 17 min on 16 vCPUs (Intel Xeon).", "Together these used 4.8 vCPU-hours."]}}